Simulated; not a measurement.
{"formula": "TaF5", "space_group": "P2_1/c", "property": "orbital make-up of the electronic states", "method": {"name": "r²SCAN+rVV10, with Löwdin's projections of the states", "program": "our DFT code", "known_error": "In our tests on 61 crystals, our DFT code and VASP agreed within 0.05 eV on a centre and 1 point on a share nine times in ten, but another choice of orbitals often changes a share by 10 to 60% of itself, and typically moves a centre by 0.1 eV, or by 0.3 for an early metal's d and 0.7 for a metal's p."}, "notes": ["Our DFT code projects the states on free atoms' orbitals, made orthogonal by Löwdin's method, and our own script averages over energy, so counts and shares are approximate.", "A shell's centre is the mean energy of the middle 80% of its filled states, over all its element's atoms, and its marks are the means around their 10% and 90% points. Its count includes its share of the bonds, so a formally empty shell has one too.", "What a shell has below the lowest energy that is counted, as in the 2s bands of N, O and F, is left out, so its count can be short.", "Energies are from the valence-band top, and states are counted down to −12 eV. A shell may have gaps between its marks, so its centre is a mean and needn't be a level. Weight in a distant band can pull a mark far out, and the centre too.", "The shares of the highest filled and the lowest empty state are means over any states that are degenerate with them. Those within 0.3 eV can differ, since a flatter band nearby can outweigh that state.", "The rest of the states lies in shells that aren't named, such as most elements' outer s, or in no orbital, as between the atoms. Most metals' empty p shells aren't projected on, so their neighbours' counts and shares take in part of that weight.", "These states are calculated without spin–orbit coupling, which would split Ta 5d.", "The remaining notes are on the crystal's structure and ground state.", "The gap of a halide in r²SCAN+rVV10 is typically 25 to 35% too narrow, by our tests.", "With spin–orbit coupling a gap in r²SCAN+rVV10 is usually too narrow, so it needn't be nearer the real one than the gap without."], "caution": "The crystal's structure or ground state is in some doubt; see the notes after the results.", "structure": {"cell": {"a": 5.023, "b": 9.013, "c": 8.078, "beta": 115.2}, "sites": [["Ta", "4e", -0.0116, 0.2597, 0.3662], ["F", "4e", 0.1918, 0.5553, 0.6669], ["F", "4e", -0.0419, 0.226, 0.1071], ["F", "4e", 0.365, 0.6575, 0.2459], ["F", "4e", 0.2157, 0.0954, 0.4841], ["F", "4e", 0.3247, 0.1442, 0.8797]], "relaxed_in": "r²SCAN+rVV10", "starting_structure": "a calculated one from the Alexandria database"}, "values": {"filled_shells": {"Ta 5d": {"electrons_per_atom": 2.0, "centre_eV": -3.0, "lower_mark_eV": -4.6, "upper_mark_eV": -1.4}, "F 2p": {"electrons_per_atom": 5.5, "centre_eV": -1.61, "lower_mark_eV": -3.7, "upper_mark_eV": -0.3}}, "shares_within_0.3_eV_of_the_valence_band_top_percent": {"F 2p": 99, "the rest": 1}, "shares_within_0.3_eV_of_the_conduction_band_bottom_percent": {"Ta 5d": 76, "F 2p": 20, "the rest": 4}, "shares_of_the_highest_filled_state_percent": {"F 2p": 99}, "shares_of_the_lowest_empty_state_percent": {"Ta 5d": 79, "F 2p": 20, "the rest": 2}}, "ground_state": {"method": "r²SCAN+rVV10", "program": "our DFT code", "energy_above_hull_meV_per_atom": 76, "magnetic_order": "none"}, "notes_on_the_results": {"notes": ["The remaining notes are on the crystal's structure and ground state.", "The crystal's relaxation moved far from the starting structure.", "The crystal lies 76 meV per atom above another structure of this formula, a measured one (COD 1528377) in space group C2/m."]}, "run_times": {"this_property": ["Our DFT code, r²SCAN+rVV10 single point with density of states (24 atoms, 60 k-points, 528-point k-mesh for the density of states): 83 s on 16 vCPUs (Intel Xeon)."]}}